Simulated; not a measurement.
{"formula": "Ba10Al3Ge7", "space_group": "P6_3/mcm", "property": "Bader charges", "method": {"name": "r²SCAN, with Bader's analysis of the density", "program": "our DFT code", "known_error": "In our tests on over 100 crystals, our DFT code's and VASP's mean charges of an element differed by 0.01 e in the median, and by about 0.3 e at most, in perchlorates, where our DFT code's match a calculation with all the electrons."}, "notes": ["Sites are numbered by element in the order of the structure's list, and are given only where an element's atoms differ by 0.05 e or more.", "A Bader charge is not an oxidation state: in a salt it's usually smaller, and in an alloy it also counts how the atoms share the space.", "Our own script averages the atoms' charges, and gives any maximum of the density on a bond between two like atoms of a non-metal or metalloid to those atoms.", "Electrons between the atoms, as in an electride, count as an atom's unless the density has a maximum there."], "caution": "The crystal's structure or ground state is in some doubt; see the notes after the results.", "values": {"mean_charges_e": {"Ba": 1.15, "Al": 1.04, "Ge": -2.07}, "charges_of_unlike_sites_e": {"Ba1": 1.22, "Ba2": 1.18, "Ba3": 1.12, "Ge1": -2.13, "Ge2": -2.06}, "mean_basin_volumes_Å3": {"Ba": 32.1, "Al": 17.7, "Ge": 44.6}, "electrons_outside_the_atoms_per_formula_unit": 0.14}, "structure": {"cell": {"a": 9.805, "c": 16.578}, "sites": [["Ba", "4c", "1/3", "2/3", 0.25], ["Ba", "4d", "1/3", "2/3", 0], ["Ba", "12k", 0.259, 0, 0.1005], ["Al", "6g", 0.7309, 0, 0.25], ["Ge", "2a", 0, 0, 0.25], ["Ge", "12k", 0.3924, 0, 0.6182]], "relaxed_in": "r²SCAN", "starting_structure": "a measured one from the Crystallography Open Database"}, "ground_state": {"method": "r²SCAN", "program": "our DFT code", "energy_above_hull_meV_per_atom": 0, "magnetic_order": "ferromagnetic", "kind_of_order_is_decided_in_this_method": false}, "notes_on_the_results": {"notes": ["The density has maxima away from the nuclei, whose 0.14 electrons per formula unit belong to no atom.", "The remaining notes are on the crystal's structure and ground state.", "The magnetic order is undecided, since a rougher run with opposed spins, which are slight within the atomic spheres, ended near or below parallel spins and wasn't followed up. DFT often gives a metal weak moments that the real one lacks, so this one's may not be real."]}, "run_times": {"this_property": ["Our DFT code, r²SCAN single point with Bader charges (40 atoms, 75 k-points, spin-polarised): 1.8 min on 16 vCPUs (AMD EPYC)."]}}